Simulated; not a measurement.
{"formula": "Pd7In5", "space_group": "C2/m", "property": "electric field gradients and quadrupole couplings", "method": {"name": "r²SCAN", "program": "our DFT code", "known_error": "In our tests on 74 crystals, 83 quadrupole couplings of various elements lay typically 10% from the measured ones, and within 25% four times in five, though small ones can be far off."}, "notes": ["The gradients are for atoms at rest. Vzz is the tensor's principal value of largest size. A coupling is the size of eQVzz/h, for the isotope's tabulated quadrupole moment Q (Stone, IAEA, INDC(NDS)-0833, 2021). A site's number counts its element's sites in the structure's order.", "Spin–orbit coupling is left out, which can move the gradients at and beside In. In our tests it moved some heavy elements' by next to nothing, and Bi's in Bi₂Se₃ by over half.", "At Pd1, Pd2, Pd3 and Pd4, a coarser mesh of k-points may change the gradient by up to a quarter, or by 0.04 × 10²¹ V/m² where it is small."], "caution": "Some of these results are doubtful; see the notes after them.", "structure": {"cell": {"a": 7.626, "b": 4.602, "c": 12.342, "beta": 100.32}, "sites": [["Pd", "2a", 0, 0, 0], ["Pd", "4i", 0.1803, 0, 0.5832], ["Pd", "4i", 0.253, 0, 0.8351], ["Pd", "4i", 0.4548, 0, 0.2861], ["In", "2d", 0, 0.5, 0.5], ["In", "4i", 0.1153, 0, 0.2939], ["In", "4i", 0.3599, 0, 0.0716]], "relaxed_in": "r²SCAN", "starting_structure": "a calculated one from the Alexandria database"}, "values": {"sites": {"Pd1": {"Vzz_1e21_V_per_m2": -3.01, "asymmetry": 0.36, "isotope": "105Pd", "quadrupole_coupling_size_MHz": 48.1, "highest_NQR_line_MHz": 14.1}, "Pd2": {"Vzz_1e21_V_per_m2": -2.66, "asymmetry": 0.48, "isotope": "105Pd", "quadrupole_coupling_size_MHz": 42.5, "highest_NQR_line_MHz": 12.2}, "Pd3": {"Vzz_1e21_V_per_m2": -1.68, "asymmetry": 0.4, "isotope": "105Pd", "quadrupole_coupling_size_MHz": 26.8, "highest_NQR_line_MHz": 7.8}, "Pd4": {"Vzz_1e21_V_per_m2": -1.38, "asymmetry": 0.19, "isotope": "105Pd", "quadrupole_coupling_size_MHz": 22.0, "highest_NQR_line_MHz": 6.55}, "In1": {"Vzz_1e21_V_per_m2": -6.44, "asymmetry": 0.67, "Vzz_axis": "along c (towards a neighbouring Pd)", "isotope": "115In", "quadrupole_coupling_size_MHz": 120, "highest_NQR_line_MHz": 19.3}, "In2": {"Vzz_1e21_V_per_m2": 20.4, "asymmetry": 0.0, "Vzz_axis": "at 87° to its shortest bond (to Pd)", "isotope": "115In", "quadrupole_coupling_size_MHz": 381, "highest_NQR_line_MHz": 63.6}, "In3": {"Vzz_1e21_V_per_m2": 4.49, "asymmetry": 0.02, "Vzz_axis": "at 83° to its shortest bond (to Pd)", "isotope": "115In", "quadrupole_coupling_size_MHz": 83.9, "highest_NQR_line_MHz": 14.0}}}, "ground_state": {"method": "r²SCAN", "program": "our DFT code", "energy_above_hull_meV_per_atom": 98, "magnetic_order": "none"}, "notes_on_the_results": {"notes": ["By Löwdin's projections, In1's p orbital along the axis of Vzz holds 0.68 electrons, and the two across it 0.66 each on average; In2's p orbital along the axis of Vzz holds 0.54 electrons, and the two across it 0.75 each on average; In3's p orbital along the axis of Vzz holds 0.68 electrons, and the two across it 0.73 each on average. These counts move charge from anions to cations, so they compare only between sites with like neighbours, and to about 0.03 electron. In our tests such counts followed large changes of a gradient, but not always those of about 10%.", "The gradient at Pd1, Pd2, Pd3 and Pd4 is what is left of large parts that cancel. In our repeats of gradients over 0.3 × 10²¹ V/m² that passed our other checks, our DFT code's and VASP's sizes differed by over a quarter at 3 of 36 sites of Pd and 12 of 55 of Pt."]}, "run_times": {"this_property": ["Our DFT code, r²SCAN single point with electric field gradients, 2 runs (12 atoms): 24 s (484 k-points) and 43 s (900 k-points) on 16 vCPUs (Intel Xeon).", "Our DFT code, r²SCAN single point (12 atoms, 484 k-points): 41 s on 16 vCPUs (Intel Xeon).", "Together these used 29 vCPU-minutes."]}}